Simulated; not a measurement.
{"formula": "In2O3", "space_group": "Pbcn", "property": "Raman spectrum", "method": {"name": "harmonic modes at Γ, from force constants, Born charges and Raman tensors by perturbation theory in r²SCAN, with Placzek's formula for a powder's areas at 532 nm and 300 K, off resonance", "program": "The DFT code, with our own scripts for the modes, their symmetries and their areas", "known_error": "In our tests on 40 insulators, half of 110 measured Raman lines were met within 1.4%, and nine in ten within 7%; the line of largest area was the one that is measured strongest in 8 of 10 crystals (whose spectra we took from memory), and no efficiency was set against a measured one."}, "notes": ["Strongest means of largest area. Widths aren't calculated, and a narrow line may stand taller.", "Only a few kinds of bond are examined in naming a mode's motion, so it may also stretch others.", "The remaining notes are on the crystal's structure and ground state.", "The gap of an oxide of Zn, Cd, In or tetravalent Sn in r²SCAN is often half the real one."], "caution": "Some of these results are doubtful; see the notes after them.", "structure": {"cell": {"a": 7.974, "b": 5.516, "c": 5.611}, "sites": [["In", "8d", 0.1146, 0.2475, 0.0288], ["O", "4c", 0, 0.9573, 0.25], ["O", "8d", 0.1508, 0.3903, 0.3955]], "relaxed_in": "r²SCAN", "starting_structure": "a calculated one from the Materials Project"}, "values": {"lines_allowed_by_symmetry": 30, "strongest_line_cm-1": 171, "strongest_line_percent_of_area": 21, "strongest_line_efficiency_1e-9_per_cm_per_sr": 31, "total_efficiency_1e-9_per_cm_per_sr": 150, "lines": [{"frequency_cm-1": 109, "symmetry": "B1g", "area_percent_of_strongest": "<1", "kinetic_energy_and_motion": "In 93%"}, {"frequency_cm-1": 121, "symmetry": "B3g", "area_percent_of_strongest": "<1", "kinetic_energy_and_motion": "In 95%"}, {"frequency_cm-1": 136, "symmetry": "Ag", "area_percent_of_strongest": 18, "kinetic_energy_and_motion": "In 97%"}, {"frequency_cm-1": 148, "symmetry": "B3g", "area_percent_of_strongest": "<1", "kinetic_energy_and_motion": "In 95%"}, {"frequency_cm-1": 159, "symmetry": "B2g", "area_percent_of_strongest": "<1", "kinetic_energy_and_motion": "In 97%"}, {"frequency_cm-1": 167, "symmetry": "B1g", "area_percent_of_strongest": "<1", "kinetic_energy_and_motion": "In 96%"}, {"frequency_cm-1": 171, "symmetry": "Ag", "area_percent_of_strongest": 100, "kinetic_energy_and_motion": "In 93%"}, {"frequency_cm-1": 180, "symmetry": "B3g", "area_percent_of_strongest": "<1", "kinetic_energy_and_motion": "In 98%"}, {"frequency_cm-1": 186, "symmetry": "B1g", "area_percent_of_strongest": 2, "kinetic_energy_and_motion": "In 96%"}, {"frequency_cm-1": 195, "symmetry": "B2g", "area_percent_of_strongest": 4, "kinetic_energy_and_motion": "In 95%"}, {"frequency_cm-1": 220, "symmetry": "Ag", "area_percent_of_strongest": 68, "kinetic_energy_and_motion": "In 97%"}, {"frequency_cm-1": 258, "symmetry": "B2g", "area_percent_of_strongest": 2, "kinetic_energy_and_motion": "In 80%, O 20%"}, {"frequency_cm-1": 278, "symmetry": "B3g", "area_percent_of_strongest": 1, "kinetic_energy_and_motion": "O 100%"}, {"frequency_cm-1": 279, "symmetry": "Ag", "area_percent_of_strongest": 23, "kinetic_energy_and_motion": "O 96%"}, {"frequency_cm-1": 303, "symmetry": "B2g", "area_percent_of_strongest": 22, "kinetic_energy_and_motion": "O 79%, In 21%"}, {"frequency_cm-1": 320, "symmetry": "B1g", "area_percent_of_strongest": 35, "kinetic_energy_and_motion": "O 93%"}, {"frequency_cm-1": 356, "symmetry": "B1g", "area_percent_of_strongest": "<1", "kinetic_energy_and_motion": "O 99%"}, {"frequency_cm-1": 364, "symmetry": "Ag", "area_percent_of_strongest": 36, "kinetic_energy_and_motion": "O 97%; stretches In–O"}, {"frequency_cm-1": 372, "symmetry": "B3g", "area_percent_of_strongest": "<1", "kinetic_energy_and_motion": "O 97%"}, {"frequency_cm-1": 394, "symmetry": "B2g", "area_percent_of_strongest": 4, "kinetic_energy_and_motion": "O 99%; stretches In–O"}, {"frequency_cm-1": 418, "symmetry": "B1g", "area_percent_of_strongest": 8, "kinetic_energy_and_motion": "O 96%; stretches In–O"}, {"frequency_cm-1": 450, "symmetry": "B3g", "area_percent_of_strongest": 1, "kinetic_energy_and_motion": "O 96%; stretches In–O"}, {"frequency_cm-1": 504, "symmetry": "Ag", "area_percent_of_strongest": 45, "kinetic_energy_and_motion": "O 97%; stretches In–O"}, {"frequency_cm-1": 513, "symmetry": "B3g", "area_percent_of_strongest": 5, "kinetic_energy_and_motion": "O 98%; stretches In–O"}, {"frequency_cm-1": 524, "symmetry": "Ag", "area_percent_of_strongest": 6, "kinetic_energy_and_motion": "O 98%; stretches In–O"}, {"frequency_cm-1": 534, "symmetry": "B2g", "area_percent_of_strongest": 52, "kinetic_energy_and_motion": "O 98%; stretches In–O"}, {"frequency_cm-1": 540, "symmetry": "B1g", "area_percent_of_strongest": 17, "kinetic_energy_and_motion": "O 98%; stretches In–O"}, {"frequency_cm-1": 578, "symmetry": "B2g", "area_percent_of_strongest": 19, "kinetic_energy_and_motion": "O 95%; stretches In–O"}, {"frequency_cm-1": 618, "symmetry": "B3g", "area_percent_of_strongest": 4, "kinetic_energy_and_motion": "O 98%; stretches In–O"}, {"frequency_cm-1": 618, "symmetry": "B1g", "area_percent_of_strongest": 8, "kinetic_energy_and_motion": "O 98%; stretches In–O"}], "optical_modes_by_where_symmetry_allows_them": {"Raman": "7Ag + 8B1g + 7B2g + 8B3g", "infrared": "7B1u + 6B2u + 7B3u", "neither Raman nor infrared": "7Au"}, "mean_electronic_permittivity": 4.68}, "measured": ["Measured on In2O3 (Ia-3): electronic permittivity 4.5.", "Measured on In2O3 (Ia-3): electronic permittivity 4.08 (single crystal).", "Measured on In2O3 (bixbyite, Ia-3): electronic permittivity 4.6."], "ground_state": {"method": "r²SCAN", "program": "dft", "energy_above_hull_meV_per_atom": 39, "magnetic_order": "none"}, "notes_on_the_results": {"notes": ["The line at 220 cm⁻¹ is 68% as strong as the strongest, so the calculation's error could make them change places.", "In the vibration at 171 cm⁻¹, with the largest move of an atom taken as 0.1 Å, the first-order changes of length include −0.05 to +0.09 Å for In–O (2.14 to 2.30 Å long, and changing most at 2.30).", "For the three strongest lines, the sites with at least 15% of the kinetic energy are: In (93%) in the Ag line at 171 cm⁻¹; In (97%) in the Ag line at 220 cm⁻¹; O2 (64%) and O1 (34%) in the B2g line at 534 cm⁻¹. An element's sites are numbered in the structure's order.", "With a least direct gap of only 1.58 eV in r²SCAN, the Raman strengths are rough, and in our test a gap of 1.2 eV gave ZnO the wrong strongest line. They grow fast as a gap narrows, so any error in the gap shows in them, and a laser of 2.33 eV that is near the real gap, or above it, gives other strengths, by resonance.", "A separate calculation of its harmonic spectrum, by frozen waves, found no imaginary mode at its own wavevectors.", "The remaining notes are on the crystal's structure and ground state.", "The crystal lies 39 meV per atom above another structure of this formula, a measured one (COD 2310009) in space group Ia-3."]}, "run_times": {"this_property": ["r²SCAN DFPT Γ-point phonons, permittivity and Born charges with their ground state (20 atoms, 72 k-points, further k-points of its own for the field's response): 2.3 min on 16 vCPUs (AMD EPYC).", "r²SCAN DFPT Raman tensors and χ⁽²⁾ with their ground state (20 atoms, 48 k-points, 320-point k-mesh for the density and further k-points of its own for the field's response): 4.8 min on 16 vCPUs (AMD EPYC).", "Together these used 1.9 vCPU-hours."]}}